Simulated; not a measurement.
{"formula": "YCrO4", "space_group": "I4_1/amd", "property": "relaxed structure and ground state", "method": {"name": "r²SCANh", "program": "dft", "in_general": "The crystal is relaxed with density functional theory in a plane-wave PAW code, using r²SCANh, a hybrid of r²SCAN with a tenth of exact exchange, with spin. DFT starts from a learned potential's guess (PET-MAD or PET-OMat) where that lies near the starting structure, and from the starting structure too where the guess goes far. A few collinear magnetic orders are tried wherever a moment survives, and the relaxation keeps the starting symmetry unless such an order lowers it. All this is at 0 K, for perfectly ordered crystals, without zero-point energy, spin–orbit coupling, a Hubbard U or long-range dispersion forces. Here r²SCAN relaxes each crystal first and searches its magnetic orders. r²SCANh then relaxes it again on a coarser k-mesh, and its energy is corrected to the usual mesh by the change that r²SCAN shows between the two. That leaves an error of about 2 meV per atom in an insulator, and up to 20 in a metal. Where both functionals give a crystal no moments and a gap of over 0.15 eV, and r²SCAN shows that the coarser mesh displaces its structure, that is corrected in the same way."}, "caution": "Some of these results are doubtful; see the notes after them.", "values": {"volume_Å3_per_atom": 13.06, "density_g_per_cm3": 4.34, "formation_energy_eV_per_atom": -2.783, "band_gap_eV": 1.51, "least_direct_gap_eV": 1.59, "magnetic_order": "antiferromagnetic", "net_spin_moment_μB_per_formula_unit": 0.0, "largest_atomic_spin_moment_μB": 0.77}, "structure": {"origin_choice": 2, "cell": {"a": 7.097, "c": 6.225}, "sites": [["Y", "4a", 0, 0.75, 0.125], ["Cr", "4b", 0, 0.25, 0.375], ["O", "16h", 0, 0.0677, 0.2017]], "relaxed_in": "r²SCANh", "starting_structure": "a measured one from the Crystallography Open Database", "before_relaxation": {"space_group": "I4_1/amd", "origin_choice": 2, "cell": {"a": 7.112, "c": 6.251}, "sites": [["Y", "4a", 0, 0.75, 0.125], ["Cr", "4b", 0, 0.25, 0.375], ["O", "16h", 0, 0.068, 0.207]]}}, "measured": ["Measured at an unlisted temperature: a = 7.112 Å and c = 6.251 Å (Comptes Rendus Hebdomadaires des Seances de l'Academie des Sciences 259, 411, 1964; COD 1008143). The relaxed volume is 0.8% smaller. In the measured cell, the relaxed fractional coordinates put every atom within 0.04 Å of its measured place."], "notes_on_the_results": {"notes": ["Relaxed YCrO₄: space group I4_1/amd, 12 atoms in the primitive cell, 13.06 Å³ per atom, 4.34 g/cm³", "Neighbours: Y has 8 O (4 at 2.30 and 4 at 2.41 Å) [distorted YO₈ triangular dodecahedron]. Cr has 4 O at 1.68 Å [CrO₄ tetrahedron, angles 100 to 114°]. O has 1 Cr at 1.68 Å and 2 Y at 2.30 and 2.41 Å. The shortest Y–Cr distance is 3.11 Å, Y–Y 3.87 Å and Cr–Cr 3.87 Å.", "Formation energy: −2.783 eV per atom, from hcp Y (space group P6_3/mmc, ferromagnetic in the lowest state that our search found in r²SCANh, unlike the real metal; the moments lower it by about 75 meV per atom), antiferromagnetic bcc Cr (space group Im-3m) and O₂ molecules.", "Magnetism: antiferromagnetic, with no net moment. Spins are opposed in 1/4 of the Cr–Cr pairs at 3.87 Å. The spins form (101) layers 1.2 to 3.5 Å apart, two up and two down. The moments within atomic spheres, whose radii are about 0.4 of each atom's shortest bond and so grow with it, are Cr ±0.77 μB. r²SCAN searched the magnetic orders from 16 collinear starts, and its best with opposed spins was then relaxed in r²SCANh, as were parallel spins. In r²SCANh it lies 2.0 meV per Cr below them. In r²SCAN itself, the best order with opposed spins lies 16.3 meV per Cr above parallel spins.", "This state shifts atoms by up to 0.05 Å, which is averaged out in the structure above.", "r²SCAN had relaxed the crystal to 13.17 Å³ per atom.", "The first relaxation, in r²SCAN, ended with no gap, so r²SCANh was also started from the starting structure. That start ended within 4 meV per atom of the first, which is too near to rank them on these k-meshes. The first one's result is given.", "Band gap (r²SCANh): 1.51 eV, indirect. The least direct gap is 1.59 eV. That is in the zone of the magnetic cell, which is twice as large as the crystal's primitive cell and folds its bands. On this structure r²SCAN's gap is 0.37 eV, and its least direct gap is 0.42 eV."]}, "run_times": {"this_calculation": ["r²SCAN single point, 31 runs: from 4 s (12 atoms, 5×5×5 k-mesh, light settings) to 28 s (24 atoms, 54 k-points, spin-polarised, light settings) on 4 vCPUs, summing to 5.9 min.", "r²SCAN single point, 18 runs (spin-polarised): from 8 s (24 atoms, 64 k-points, light settings) to 78 s (24 atoms, 288 k-points) on 16 vCPUs, summing to 7.0 min.", "r²SCAN relaxation, 2 runs (12 atoms, 256 k-points, spin-polarised): 11 s (7 steps) and 19 s (8 steps) on 16 vCPUs.", "r²SCAN+U single point, 21 runs: from 5 s (12 atoms, 72 k-points, light settings) to 35 s (24 atoms, 36 k-points, spin-polarised, light settings) on 4 vCPUs, summing to 4.7 min.", "r²SCAN+U single point, 8 runs (24 atoms, spin-polarised): from 11 s (48 k-points, light settings) to 36 s (128 k-points) on 16 vCPUs, summing to 2.8 min.", "r²SCAN+U search for the lowest filling of the orbitals, 4 runs (12 atoms, 3×3×3 k-mesh, spin-polarised, light settings): 7 s to 2.4 min each on 4 vCPUs, summing to 4.2 min.", "r²SCANh single point, 5 runs (spin-polarised): from 34 s (12 atoms, 128 k-points) to 2.6 min (24 atoms, 30 k-points) on 16 vCPUs (AMD EPYC), summing to 5.1 min.", "r²SCANh single point, 2 runs (24 atoms, 64 k-points, spin-polarised): 38 to 40 s each on 32 vCPUs (AMD EPYC).", "PBEsol+U single point, 10 runs (spin-polarised): from 4 s (12 atoms, 3×3×3 k-mesh) to 16 s (24 atoms, 9 k-points) on 4 vCPUs, summing to 85 s.", "PBEsol+U search for the lowest filling of the orbitals, 4 runs (spin-polarised, light settings): from 81 s (12 atoms, 3×3×3 k-mesh) to 2.5 min (24 atoms, 9 k-points) on 4 vCPUs, summing to 6.9 min.", "r²SCANh single point, 4 runs (12 atoms, 128 k-points, spin-polarised): 81 s to 2.5 min each on 16 vCPUs, summing to 7.5 min.", "r²SCANh single point, 2 runs (24 atoms, 64 k-points, spin-polarised): 9.3 to 17 min each on 32 vCPUs.", "r²SCANh relaxation, 2 runs (12 atoms, 128 k-points, spin-polarised): 11 min (7 steps) and 18 min (8 steps) on 16 vCPUs.", "r²SCANh relaxation, 2 runs (24 atoms, 64 k-points, spin-polarised): 46 min (6 steps) and 48 min (7 steps) on 32 vCPUs.", "r²SCAN+U single point (12 atoms, 72 k-points, light settings): 7 s on 4 vCPUs (Intel Xeon).", "r²SCAN single point with band energies, 2 runs (24 atoms, 288 k-points, spin-polarised): 96 s (bands at 33 k-points) and 2.5 min (bands at 135 k-points) on 16 vCPUs (Intel Xeon).", "r²SCANh single point with band energies (24 atoms, 30 k-points, bands at 3 k-points, spin-polarised): 1.7 min on 16 vCPUs (AMD EPYC).", "Together these used 82 vCPU-hours."]}}